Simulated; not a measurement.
{"formula": "Bi6SeO12", "space_group": "R-3", "property": "electronic permittivity and Born charges", "method": {"name": "HSE06 perturbation theory, with the ions held, on the structure from r²SCAN", "program": "dft", "known_error": "In our tests of HSE06 on 19 crystals without moments, the electronic permittivity was typically 2% from the measured one, and at worst 35% too low."}, "notes": ["The indices and the reflectance, at normal incidence, hold well below the gap and above the vibrations, and the polarisability is by Clausius and Mossotti's relation. A single permittivity is a mean over directions, and the single index and the reflectance follow from the mean electronic permittivity. The principal indices are listed lowest first, and the birefringence is their spread.", "Tensors have x along a and y in the plane of a and b, and a Born tensor is that of the atom at its site's listed position, with a row for each direction of the field. An element's sites are numbered in the structure's order.", "The structure's stability wasn't tested in HSE06.", "The values leave out spin–orbit coupling.", "The remaining notes are on the crystal's structure and ground state.", "With spin–orbit coupling a gap in r²SCAN is usually too narrow, so it needn't be nearer the real one than the gap without."], "structure": {"cell": {"a": 10.412, "c": 9.186}, "sites": [["Bi", "18f", 0.0471, 0.2372, 0.6597], ["Se", "3a", 0, 0, 0], ["O", "18f", 0.0363, 0.161, 0.8894], ["O", "18f", 0.0399, 0.203, 0.3922]], "relaxed_in": "r²SCAN", "starting_structure": "a calculated one from the Alexandria database"}, "values": {"electronic_permittivity": 5.45, "refractive_index": 2.33, "principal_refractive_indices": [2.273, 2.273, 2.45], "birefringence": 0.177, "reflectance_below_the_gap": 0.16, "electronic_polarisability_Å3_per_formula_unit": 41.0, "electronic_permittivity_tensor": [[5.17, 0, 0], [0, 5.17, 0], [0, 0, 6.0]], "born_charges_e": [{"site": "Bi", "mean": 4.42, "tensor": [[4.55, 0.1, -0.33], [0.05, 3.85, 0.24], [-0.23, 0.27, 4.85]]}, {"site": "Se", "mean": 6.07, "tensor": [[6.21, -0.18, 0], [0.18, 6.21, 0], [0, 0, 5.8]]}, {"site": "O1", "mean": -2.63, "tensor": [[-1.83, 0.41, -0.21], [0.31, -2.71, 0.64], [-0.38, 1.17, -3.34]]}, {"site": "O2", "mean": -2.8, "tensor": [[-3.41, -0.6, 0.02], [-0.5, -2.52, 0.02], [0.09, -0.37, -2.48]]}]}, "ground_state": {"method": "r²SCAN", "program": "dft", "energy_above_hull_meV_per_atom": 103, "magnetic_order": "none"}, "notes_on_the_results": {"notes": ["The remaining notes are on the crystal's structure and ground state.", "Without spin–orbit coupling, a wide gap in r²SCAN of an oxide of Bi is typically within about 10% of the measured edge of absorption."]}, "run_times": {"this_property": ["HSE06 single point (19 atoms, 3×3×3 k-mesh): 21 s on 16 vCPUs (AMD EPYC).", "HSE06 DFPT permittivity and Born charges with their ground state (19 atoms, 3×3×3 k-mesh): 4.9 min on 32 vCPUs (AMD EPYC).", "Together these used 2.7 vCPU-hours."]}}